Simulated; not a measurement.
{"formula": "Cu3AuZn2", "space_group": "C2/c", "property": "plasma frequency and Fermi velocity", "method": {"name": "r²SCAN", "program": "The DFT code and BoltzTraP2 26.3.1", "known_error": "In our tests on 28 metals, its plasma frequencies missed the measured ones by 13% in the median and were mostly too high, most of all in the magnets Fe and FeSn, at 1.7 and 2.6 times the measured."}, "notes": ["BoltzTraP2 interpolated the bands from 16490 irreducible k-points. The sums over the Fermi surface are at 300 K, without spin–orbit coupling. The plasma frequency is Drude's, unscreened. All electrons are taken to have one mean free path λ, which isn't calculated. Correlations that make electrons heavier are left out."], "structure": {"cell": {"a": 6.765, "b": 7.372, "c": 6.571, "beta": 100.66}, "sites": [["Cu", "4e", 0, 0.0795, 0.25], ["Cu", "8f", 0.2288, 0.0884, 0.9992], ["Au", "4e", 0, 0.4227, 0.25], ["Zn", "8f", 0.1255, 0.2409, 0.627]], "relaxed_in": "r²SCAN", "starting_structure": "a calculated one from the Alexandria database"}, "values": {"plasma_frequency_eV": 7.5, "rms_fermi_velocity_1e5_m_per_s": 9.72, "resistivity_times_mean_free_path_1e-16_ohm_m2": 8.89, "lowest_plasma_frequency_eV": 7.33, "highest_plasma_frequency_eV": 7.64, "resistivity_times_mean_free_path_along_best_axis_1e-16_ohm_m2": 8.42, "resistivity_times_mean_free_path_along_worst_axis_1e-16_ohm_m2": 9.18}, "ground_state": {"method": "r²SCAN", "program": "dft", "energy_above_hull_meV_per_atom": 87, "magnetic_order": "none"}, "notes_on_the_results": {"notes": ["The plasma frequency is 7.64 eV at 15° from the normal to the ab plane, 7.51 along b and 7.33 at 15° from a, with a root mean square of 7.50. On their own k-mesh, these sums have 0.31 states per eV and atom at the Fermi level.", "The resistivity times λ is 8.42 × 10⁻¹⁶ Ω m² at 11° from [10−1], 9.10 along b and 9.18 at 9° from [101], with a harmonic mean of 8.89."]}, "run_times": {"this_property": ["r²SCAN single point with band energies, 41 runs (12 atoms, 288 k-points): from 13 s (bands at 371 k-points) to 63 s (bands at 686 k-points) on 16 vCPUs, summing to 23 min.", "BoltzTraP2, band interpolation and Boltzmann transport, 4 runs (12 atoms, 6 bands): from 13 s (371 irreducible k-points) to 44 s (2,741 irreducible k-points) on 4 vCPUs (Intel Xeon), summing to 88 s.", "BoltzTraP2, band interpolation and Boltzmann transport, 2 runs (12 atoms, 6 bands): 2.3 min (7,752 irreducible k-points) and 17 min (16,490 irreducible k-points) on 32 vCPUs.", "Together these used 17 vCPU-hours."]}}